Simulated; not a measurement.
{"formula": "CsAuO", "space_group": "I4/mmm", "property": "orbital make-up of the electronic states", "method": {"name": "r²SCAN+rVV10, with Löwdin's projections of the states", "program": "our DFT code", "known_error": "In our tests on 61 crystals, our DFT code and VASP agreed within 0.05 eV on a centre and 1 point on a share nine times in ten, but another choice of orbitals often changes a share by 10 to 60% of itself, and typically moves a centre by 0.1 eV, or by 0.3 for an early metal's d and 0.7 for a metal's p."}, "notes": ["Our DFT code projects the states on free atoms' orbitals, made orthogonal by Löwdin's method, and our own script averages over energy, so counts and shares are approximate.", "A shell's centre is the mean energy of the middle 80% of its filled states, over all its element's atoms, and its marks are the means around their 10% and 90% points. Its count includes its share of the bonds, so a formally empty shell has one too.", "What a shell has below the lowest energy that is counted, as in the 2s bands of N, O and F, is left out, so its count can be short.", "Energies are from the valence-band top, and states are counted down to −12 eV, or −17 for Cs 5p. A shell may have gaps between its marks, so its centre is a mean and needn't be a level. Weight in a distant band can pull a mark far out, and the centre too.", "The shares of the highest filled and the lowest empty state are means over any states that are degenerate with them. Those within 0.3 eV can differ, since a flatter band nearby can outweigh that state.", "The empty d shell of Cs isn't projected on, so the other atoms' shares take in part of that weight.", "These states are calculated without spin–orbit coupling, which would split Au 5d and Cs 5p.", "The remaining notes are on the crystal's structure and ground state.", "In our tests on compounds of Rh, Ir, Pd, Pt or Au with oxygen or a halogen, the gap in r²SCAN+rVV10 was typically 30 to 50% narrower than HSE06's, which may itself be too wide."], "caution": "Some of these results are doubtful; see the notes after them.", "structure": {"cell": {"a": 10.092, "c": 6.137}, "sites": [["Cs", "8i", 0.2981, 0, 0], ["Au", "8h", 0.3532, 0.3532, 0], ["O", "8j", 0.2163, 0.5, 0]], "relaxed_in": "r²SCAN+rVV10", "starting_structure": "a calculated one from the Materials Project"}, "values": {"filled_shells": {"Cs 5p": {"electrons_per_atom": 5.9, "centre_eV": -8.28, "lower_mark_eV": -8.7, "upper_mark_eV": -7.3}, "Au 5d": {"electrons_per_atom": 9.4, "centre_eV": -3.13, "lower_mark_eV": -5.2, "upper_mark_eV": -1.1}, "O 2p": {"electrons_per_atom": 5.1, "centre_eV": -3.03, "lower_mark_eV": -6.1, "upper_mark_eV": -0.7}}, "shares_within_0.3_eV_of_the_valence_band_top_percent": {"O 2p": 64, "Au 5d": 32, "the rest": 3}, "shares_within_0.3_eV_of_the_conduction_band_bottom_percent": {"Au 5d": 3, "O 2p": 2, "the rest": 95}, "shares_of_the_highest_filled_state_percent": {"O 2p": 68, "Au 5d": 30, "the rest": 2}, "shares_of_the_lowest_empty_state_percent": {"Au 5d": 2, "the rest": 97}}, "ground_state": {"method": "r²SCAN+rVV10", "program": "our DFT code", "energy_above_hull_meV_per_atom": 0, "magnetic_order": "none"}, "notes_on_the_results": {"notes": ["The highest energy at which Cs 5p holds most of the states is −7.80 eV, and the next band begins 1.70 eV above that.", "The rest of the states lies in shells that aren't named, such as most elements' outer s, or in no orbital, as between the atoms. At the conduction-band bottom it is so large that the named shells are a poor description. Most metals' empty p shells aren't projected on, so their neighbours' counts and shares take in part of that weight.", "The remaining notes are on the crystal's structure and ground state.", "Learned potentials relaxed some other structures of this formula and put them higher, and DFT didn't calculate them, so one may still be lower."]}, "run_times": {"this_property": ["Our DFT code, r²SCAN+rVV10 single point with density of states (12 atoms, 5×5×5 k-mesh, 11×11×11 k-mesh for the density of states): 26 s on 16 vCPUs (AMD EPYC)."]}}